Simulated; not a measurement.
{"formula": "Fe2C", "space_group": "Pnnm", "property": "phonon-limited electrical resistivity", "method": {"name": "Harmonic phonons and their coupling to each spin's electrons by linear response in PBEsol, without spin–orbit coupling, and then the Boltzmann equation with the spins held in the ground state's order, whose result our own script scales to the converged plasma energies", "program": "dft", "known_error": "It leaves out magnons and disorder of the spins, and in our tests it gave 0.24 to 0.79 times the measured resistivities of seven magnets that are ordered at 300 K, and Fe's current a polarisation of 21%, against 77% measured in a film (arXiv:2412.20531)."}, "notes": ["The mesh of phonons stands for a supercell 11 Å wide.", "The resistivity that is given without an axis is the inverse of the conductivity's mean over directions, any mean free path is a mean too, and each plasma energy a root mean square.", "Magnons and disorder of the spins are left out. They add to the resistivity and mix the two spins' currents, the more so the nearer the ordering temperature is, which isn't calculated here.", "A magnet's phonons are interpolated plainly, with no correction from the mesh for the Fermi surface, which can put λ a fifth or more off.", "These numbers are for spins that are held in order, which can itself make directions differ. If the real crystal orders only below 300 K, or not at all, then at 300 K its current isn't polarised, and any disordered moments may scatter more than the phonons do.", "It's in PBEsol since we don't run r²SCAN's linear response on magnets.", "The remaining notes are on the crystal's structure and ground state.", "r²SCAN puts the magnetic metals Cr, Fe and Co too low in energy beside many of their compounds, so one that has been made can seem unstable, most of all where that element is among its competing phases.", "r²SCAN can give a metal moments that are too large, or that the real one lacks, and can choose the wrong order."], "caution": "Some of these results are doubtful; see the notes after them.", "values": {"resistivity_300K_microohm_cm": 22, "resistivity_by_axis_300K_microohm_cm": {"a": 19, "b": 17, "c": 38}, "current_weighted_mean_free_path_300K_nm": 6.1, "currents_spin_polarisation_towards_the_majority_percent": 48, "largest_size_of_that_polarisation_along_any_direction_percent": 63, "carriers_by_spin": {"majority": {"plasma_energy_eV": 3.4, "states_at_fermi_level_per_eV_per_atom": 0.2, "electron_phonon_coupling_lambda": 0.3, "transport_electron_phonon_coupling": 0.32}, "minority": {"plasma_energy_eV": 3.2, "states_at_fermi_level_per_eV_per_atom": 0.58, "electron_phonon_coupling_lambda": 0.76, "transport_electron_phonon_coupling": 0.83}}}, "structure": {"cell": {"a": 4.215, "b": 4.815, "c": 2.798}, "sites": [["Fe", "4g", 0.2492, 0.3419, 0], ["C", "2a", 0, 0, 0]], "relaxed_in": "r²SCAN", "starting_structure": "a calculated one from the Materials Project"}, "ground_state": {"method": "r²SCAN", "program": "dft", "energy_above_hull_meV_per_atom": 199, "magnetic_order": "ferromagnetic", "kind_of_order_is_decided_in_this_method": false}, "notes_on_the_results": {"notes": ["The values aren't for the structure given, but for the one to which it relaxes again in PBEsol, where its volume is 4.3% smaller and its cell's proportions change by 5%. The moments within its atoms' spheres are 27% below the ground state's, and its net moment is 2.96 μB per formula unit, against the ground state's 3.84.", "The current is shared between the spins by Ziman's formula, as if only phonons scattered, and no collision flipped a spin. Its polarisation is then +48% in the mean over directions, and runs from +14% to +63% with the direction.", "Any mean free path isn't scaled to the converged plasma energies, and its convergence wasn't checked. With an eighth of the points on the mesh for the Fermi surface, the resistivity differs by under 1%. For any spin that carries much of the current, the full mesh's density of states is within 3% of the converged one. The phonons' own mesh wasn't refined. At q = (0, 0.5, 0), q = (0, 0.5, 0.5), q = (0.5, 0, 0), q = (0.5, 0, 0.5), q = (0.5, 0.5, 0) and q = (0.5, 0.5, 0.5) in the reciprocal axes of the cell that is given, where a distortion would double the primitive cell, the phonons are merely interpolated, so an instability there could be missed.", "The remaining notes are on the crystal's structure and ground state.", "The magnetic order is undecided, since the lowest states are too close to rank with confidence."]}, "run_times": {"this_property": ["PBEsol single point, 2 runs (6 atoms, spin-polarised): 3 s (144 k-points) and 15 s (1,620 k-points) on 4 vCPUs (AMD EPYC).", "PBEsol relaxation (6 atoms, 672 k-points, spin-polarised, 7 steps): 20 s on 4 vCPUs (AMD EPYC).", "PBEsol DFPT electron–phonon coupling with its ground state and Boltzmann resistivity (6 atoms, 972 k-points, 36-point q-mesh, 18,432-point fine k- and q-mesh, spin-polarised): 81 min on 60 vCPUs (Intel Xeon).", "Together these used 81 vCPU-hours."]}}